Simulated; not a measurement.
{"formula": "V4O7(C10H8N2)2(HPO4)2", "space_group": "P-1", "property": "a calculation that gave no result", "of": {"calculation": "magnetocrystalline anisotropy", "settings": {"functional": "r2SCAN", "self-consistent": false}}, "method": {"name": "magnetocrystalline anisotropy, for the crystal as relaxed in r²SCAN+rVV10", "program": "dft"}, "notes": ["The remaining notes are on the crystal's structure and ground state.", "Without a U, the gap in r²SCAN+rVV10 of a compound with moments on an open d shell can be several times too narrow.", "r²SCAN+rVV10 can choose the wrong magnetic order, or give one to a crystal that really has none."], "structure": {"cell": {"a": 8.232, "b": 9.093, "c": 9.532, "alpha": 96.78, "beta": 110.17, "gamma": 99.13}, "sites": [["N", "2i", 0.369, 0.0912, 0.7127], ["N", "2i", 0.4355, 0.6917, 0.3506], ["H", "2i", 0.0166, 0.7679, 0.4103], ["H", "2i", 0.0467, 0.5757, 0.7908], ["H", "2i", 0.0668, 0.7854, 0.6874], ["H", "2i", 0.1976, 0.9649, 0.3345], ["H", "2i", 0.2256, 0.4723, 0.5221], ["H", "2i", 0.2393, 0.4994, 0.2671], ["H", "2i", 0.3005, 0.9946, 0.8743], ["H", "2i", 0.3543, 0.1331, 0.2832], ["H", "2i", 0.4398, 0.658, 0.7507], ["V", "2i", 0.0278, 0.8128, 0.0206], ["V", "2i", 0.4463, 0.7249, 0.1215], ["C", "2i", 0.1144, 0.8591, 0.4952], ["C", "2i", 0.1424, 0.8677, 0.6481], ["C", "2i", 0.2148, 0.9689, 0.4525], ["C", "2i", 0.2711, 0.9846, 0.7534], ["C", "2i", 0.3192, 0.5638, 0.511], ["C", "2i", 0.324, 0.5794, 0.3695], ["C", "2i", 0.3408, 0.0847, 0.5633], ["C", "2i", 0.4378, 0.6672, 0.6379], ["C", "2i", 0.4458, 0.2158, 0.3811], ["C", "2i", 0.4519, 0.2058, 0.5275], ["P", "2i", 0.2204, 0.4251, 0.8775], ["O", "1a", 0, 0, 0], ["O", "2i", 0.0324, 0.2924, 0.1455], ["O", "2i", 0.0983, 0.4968, 0.7498], ["O", "2i", 0.1045, 0.2708, 0.8789], ["O", "2i", 0.2406, 0.8184, 0.1175], ["O", "2i", 0.2757, 0.5272, 0.0309], ["O", "2i", 0.3642, 0.3919, 0.8228], ["O", "2i", 0.4808, 0.7917, 0.9846]], "relaxed_in": "r²SCAN+rVV10", "starting_structure": "a measured one from the Crystallography Open Database"}, "ground_state": {"method": "r²SCAN+rVV10", "program": "dft", "energy_above_hull_meV_per_atom": 179, "magnetic_order": "antiferromagnetic"}, "notes_on_the_results": {"notes": ["The anisotropy is not settled, since second variation couldn't be solved, and self-consistent runs alone aren't made for an order of so low a symmetry. The finest k-mesh has 18 points, with a smearing of 0.05 eV."]}, "run_times": {"this_calculation": ["r²SCAN single point with force-theorem magnetic anisotropy, stopped by an error (63 atoms, 18 k-points, spin-polarised): 4.7 min on 16 vCPUs (AMD EPYC).", "r²SCAN single point (63 atoms, 18 k-points, spin-polarised): 2.1 min on 16 vCPUs (AMD EPYC).", "pymatgen, Ewald sums of magnetic dipoles: 1 s on 4 vCPUs (AMD EPYC).", "Together these used 1.8 vCPU-hours."]}}